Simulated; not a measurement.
{"material": "amorphous SiO₂/largely crystalline HfO₂ with an oxide layer of 50% Sr and 50% Zr, at 10.9×10¹⁴ cations/cm²", "family": "thinner and thicker dipole layers between amorphous silica and largely crystalline hafnia", "design": {"dopant": "Zr", "codopant": "Sr", "share": 50, "cations": 12}, "added_cations_1e14_per_cm2": {"Sr": 5.44, "Zr": 5.44}, "method": "Learned potentials made this structure. NEP89 quenched the two films, and PET-MAD relaxed them, and then, with every mass set to 25 u, melted the middle of the stack at 5000 K, held it at 3200 K for 4.5 ps, cooled it to 1400 K in 9 ps and then to 100 K, and relaxed it. r²SCAN at 500 eV (PAW, Γ point, dipole correction) then relaxed it for up to 12 steps, towards 0.12 eV/Å. Atoms tagged 0 stayed where the potentials put them, and those tagged 2 moved as one body. The undoped stacks' and crystalline oxides' values were calculated beforehand in the DFT code, with the same PAW files. A threshold shift is the vacuum step of a blank, which is the same stack with a layer of HfO₂, less this stack's. The blank's layer has as many cations as this one. What HSE06 adds to the blank is taken from a blank with eight. No cell was tested for whether bonds still join the silica to the hafnia.", "check_against_measurements": "At this dose the method failed its check. With La, Al and Y, mean shifts from the blank were 0.37 V off, where predicting no shift gives 0.29, though the three came out in the measured order. From the stack with no layer, which wasn't the check's zero, they were 0.20 V off. The measured values were interpolated or scaled from other doses, and the other elements and quantities are unchecked at this one. Measured with Sr alone, in other stacks: the most negative of five caps of unknown dose (Kirsch et al., Applied Physics Letters, 2008), whose shifts were 0.25 to 0.6 V in size (Sivasubramani et al., VLSI Symposium 2007). No measured shift was compared for Zr.", "limits": "There is no silicon channel, gate metal or fixed charge, and the layer was put at the interface by hand. The potentials have no explicit long-range electrostatics. PET-MAD's energies favour large dipoles more than r²SCAN's do, so it probably exaggerates differences between layers. The slab's free faces can set its gap. The melt's height is fixed by an assumed volume for each oxide, which the added thickness mostly repeats.", "note": "This is one small glass. Its step scatters from glass to glass by 0.6 to 1.2 V, depending on the layer, so only the mean of many is a prediction. A state's shares are as the DFT code divides it among the atoms, and another division would give other shares.", "zero_of_the_shifts": "The blank only adds HfO₂ to HfO₂, which should shift nothing, yet its vacuum step lies 0.41 ± 0.05 V from that of the stack with no layer, for an unknown cause. So the zero of these shifts is unsure by about that much, and those from the blank were mostly more negative than the measured ones.", "threshold_shift_of_all_cells_V": {"mean": -0.906, "standard_error": 0.074, "cells": 127, "mean_from_the_stack_with_no_layer": -0.501}, "r2SCAN": {"vacuum_step_hafnia_less_silica_eV": -0.467, "slab_gap_eV": 3.967, "highest_filled_state_shares": {"O": 0.95, "Si": 0.0, "Hf": 0.02, "Zr": 0.02, "Sr": 0.01}, "lowest_empty_state_shares": {"O": 0.47, "Si": 0.1, "Hf": 0.0, "Zr": 0.37, "Sr": 0.06}, "threshold_shift_V": -1.338, "largest_force_left_eV_per_angstrom": 0.081, "dopants": {"Sr": {"effective_coordination_number": 5.1, "oxygen_bond_angstrom": 2.508, "share_of_its_oxygens_on_Si": 0.52, "share_of_its_oxygens_on_Hf": 0.34}, "Zr": {"effective_coordination_number": 5.09, "oxygen_bond_angstrom": 2.08, "share_of_its_oxygens_on_Si": 0.36, "share_of_its_oxygens_on_Hf": 0.46}}, "Si_O_Si_bridges": 39, "oxygens_on_one_Si": 17, "O_O_bonds": 0}, "structure_from_the_learned_potentials": {"cell_angstrom": [10.5, 10.5, 30.0], "elements": "O O Si O O O O Si O O O Si O O O Si O Si Si O O O O O O O Si O Si Si O O O Si O O Si O Si O Si O O O O Si O O Si O Si O O O O Si O O Si O O Si Si O O Si Si O Si Si O O O O Hf O O O O O O O O O Hf Hf O Hf Hf O O Hf O Hf O O O Hf O Hf Hf O O O O O O Hf Hf O O O Hf Hf O O Hf O Hf O O Hf O O O Hf O O O O Hf Hf O Hf O O O Hf O O O O Hf Hf Zr Sr Zr O O O O O O Sr Zr Sr Zr O Sr Sr O O O O O Zr O O Zr Sr O O O O", "tags": "100010011000011001001011001001101010111110011001111100111000010011110011221211122212221211122112112121212221221112121211222212211112221121112121111111111111111111111111111111", "positions_angstrom": [[6.307, 9.047, 9.727], [10.329, 9.98, 5.242], [3.38, 1.358, 5.945], [6.757, 5.049, 8.139], [8.83, 9.592, 9.013], [6.169, 8.656, 5.442], [4.841, 9.188, 7.624], [4.53, 6.28, 10.831], [4.922, 7.1, 18.863], [3.032, 5.545, 5.017], [8.821, 7.913, 5.318], [7.364, 7.682, 5.985], [7.902, 3.769, 6.17], [5.699, 5.106, 10.633], [2.891, 1.444, 9.948], [0.332, 0.782, 6.06], [10.494, 8.426, 7.35], [4.164, 1.991, 8.973], [10.331, 9.633, 8.44], [9.469, 2.91, 8.166], [9.187, 4.531, 10.472], [4.723, 3.605, 8.766], [4.466, 7.004, 9.32], [5.453, 1.104, 9.451], [10.488, 4.592, 6.462], [1.016, 7.548, 5.051], [8.908, 3.132, 9.696], [3.54, 8.05, 5.679], [9.413, 3.357, 6.606], [2.257, 5.444, 12.855], [9.135, 1.846, 12.996], [0.295, 0.471, 7.664], [9.608, 1.885, 10.488], [10.304, 8.426, 5.72], [3.152, 5.687, 11.465], [1.853, 0.997, 5.625], [0.657, 9.204, 12.32], [7.257, 3.087, 9.731], [2.365, 10.383, 10.21], [5.042, 0.041, 11.866], [8.982, 0.933, 11.698], [9.912, 2.078, 5.738], [6.963, 6.157, 5.682], [0.796, 5.089, 12.139], [0.89, 5.085, 8.989], [3.625, 4.202, 5.783], [1.872, 6.428, 7.182], [8.101, 10.336, 15.582], [7.833, 8.3, 9.117], [5.116, 7.326, 11.834], [6.132, 4.19, 9.352], [7.524, 0.53, 11.132], [3.558, 1.579, 7.552], [3.666, 2.724, 5.094], [1.944, 10.24, 11.778], [4.744, 8.585, 9.105], [3.595, 9.386, 9.864], [4.324, 0.111, 5.478], [2.386, 6.914, 5.699], [5.187, 4.408, 6.151], [7.48, 7.823, 7.585], [4.458, 5.921, 17.791], [4.714, 9.126, 6.023], [2.556, 3.998, 7.007], [2.721, 0.742, 16.444], [6.984, 5.359, 15.862], [6.036, 0.198, 10.694], [0.552, 7.782, 11.486], [6.7, 4.818, 6.528], [1.29, 4.928, 7.418], [3.182, 6.11, 16.855], [8.468, 7.199, 10.085], [6.445, 5.715, 24.919], [1.195, 8.469, 23.158], [9.961, 3.32, 19.756], [1.187, 5.741, 22.967], [1.0, 9.14, 13.86], [2.407, 3.542, 17.305], [9.97, 9.838, 21.317], [4.699, 8.47, 23.146], [4.698, 0.495, 22.961], [6.446, 0.464, 24.914], [1.116, 4.582, 19.465], [2.943, 5.716, 24.912], [9.948, 9.588, 23.456], [8.193, 1.752, 24.551], [3.019, 4.57, 21.258], [8.194, 7.0, 24.548], [1.149, 0.708, 20.87], [1.073, 2.077, 19.08], [0.317, 5.797, 16.364], [4.695, 1.753, 24.545], [4.694, 3.219, 23.156], [4.625, 0.838, 20.797], [6.38, 7.147, 21.031], [9.945, 8.153, 24.983], [9.956, 7.077, 21.051], [8.127, 0.831, 20.898], [6.443, 8.156, 24.97], [4.766, 5.887, 20.844], [4.695, 7.005, 24.54], [8.116, 4.472, 16.626], [6.443, 2.906, 24.98], [6.362, 1.819, 20.805], [1.191, 3.216, 23.155], [9.942, 5.711, 24.919], [8.201, 8.465, 23.158], [6.503, 8.618, 19.594], [9.94, 4.335, 23.448], [9.942, 2.904, 24.976], [4.309, 4.768, 19.013], [9.848, 4.562, 21.372], [8.173, 5.948, 20.844], [2.942, 4.337, 23.448], [8.462, 2.019, 19.156], [2.948, 8.155, 24.969], [10.01, 8.541, 19.607], [9.948, 0.463, 24.927], [2.82, 3.302, 19.464], [9.964, 1.896, 21.201], [2.942, 2.905, 24.975], [2.948, 9.588, 23.444], [8.2, 0.49, 22.97], [4.696, 5.74, 22.963], [8.279, 9.912, 19.391], [1.193, 1.752, 24.547], [2.949, 0.464, 24.912], [2.877, 9.877, 21.274], [3.105, 7.108, 20.922], [6.537, 9.828, 21.293], [1.235, 1.9, 16.902], [6.445, 4.337, 23.45], [8.191, 3.212, 23.156], [1.192, 7.002, 24.547], [8.74, 4.887, 19.108], [6.471, 4.646, 21.171], [8.192, 5.74, 22.966], [1.274, 6.014, 20.855], [0.768, 3.054, 15.304], [2.834, 1.93, 21.036], [1.19, 0.494, 22.966], [1.141, 9.878, 19.333], [6.452, 9.588, 23.445], [2.834, 8.655, 19.534], [8.076, 0.425, 17.537], [7.228, 6.392, 12.455], [0.012, 6.03, 10.52], [6.43, 1.431, 17.18], [7.629, 6.878, 16.158], [9.82, 1.322, 16.919], [9.839, 10.077, 11.879], [3.223, 8.956, 17.614], [6.837, 4.918, 14.36], [1.053, 2.443, 12.885], [4.473, 0.034, 17.259], [6.429, 3.301, 18.723], [6.852, 8.845, 15.512], [1.226, 7.358, 19.296], [8.423, 2.489, 15.107], [4.158, 8.96, 13.298], [4.997, 9.72, 15.5], [8.161, 7.321, 19.239], [9.858, 8.17, 17.55], [5.673, 5.311, 16.883], [2.621, 4.09, 13.698], [1.934, 4.792, 15.702], [2.246, 6.479, 14.105], [4.726, 9.806, 19.444], [9.176, 6.25, 17.457], [1.404, 8.22, 16.044], [1.062, 9.684, 9.506], [6.656, 8.219, 13.744], [6.54, 9.262, 17.631], [4.217, 1.844, 18.932]]}, "structure_after_r2SCAN": {"cell_angstrom": [10.5, 10.5, 30.0], "elements": "O O Si O O O O Si O O O Si O O O Si O Si Si O O O O O O O Si O Si Si O O O Si O O Si O Si O Si O O O O Si O O Si O Si O O O O Si O O Si O O Si Si O O Si Si O Si Si O O O O Hf O O O O O O O O O Hf Hf O Hf Hf O O Hf O Hf O O O Hf O Hf Hf O O O O O O Hf Hf O O O Hf Hf O O Hf O Hf O O Hf O O O Hf O O O O Hf Hf O Hf O O O Hf O O O O Hf Hf Zr Sr Zr O O O O O O Sr Zr Sr Zr O Sr Sr O O O O O Zr O O Zr Sr O O O O", "tags": "100010011000011001001011001001101010111110011001111100111000010011110011221211122212221211122112112121212221221112121211222212211112221121112121111111111111111111111111111111", "positions_angstrom": [[6.318, 9.042, 9.717], [10.329, 9.98, 5.242], [3.38, 1.358, 5.945], [6.757, 5.049, 8.139], [8.825, 9.599, 8.998], [6.169, 8.656, 5.442], [4.841, 9.188, 7.624], [4.539, 6.248, 10.732], [5.057, 7.091, 18.613], [3.032, 5.545, 5.017], [8.821, 7.913, 5.318], [7.364, 7.682, 5.985], [7.902, 3.769, 6.17], [5.727, 5.087, 10.603], [2.91, 1.416, 9.942], [0.332, 0.782, 6.06], [10.494, 8.426, 7.35], [4.178, 1.981, 8.97], [10.331, 9.633, 8.44], [9.469, 2.91, 8.166], [9.184, 4.474, 10.478], [4.723, 3.605, 8.766], [4.512, 6.968, 9.221], [5.472, 1.09, 9.426], [10.488, 4.592, 6.462], [1.016, 7.548, 5.051], [8.902, 3.089, 9.685], [3.54, 8.05, 5.679], [9.413, 3.357, 6.606], [2.33, 5.385, 12.722], [9.333, 1.787, 12.892], [0.295, 0.471, 7.664], [9.578, 1.782, 10.376], [10.304, 8.426, 5.72], [3.156, 5.612, 11.288], [1.853, 0.997, 5.625], [0.654, 9.139, 12.253], [7.253, 3.047, 9.706], [2.384, 10.347, 10.188], [4.979, 0.045, 11.81], [9.03, 0.865, 11.636], [9.912, 2.078, 5.738], [6.963, 6.157, 5.682], [0.842, 5.014, 12.079], [0.907, 5.031, 8.983], [3.625, 4.202, 5.783], [1.872, 6.428, 7.182], [8.219, 10.373, 15.34], [7.838, 8.302, 9.109], [5.08, 7.316, 11.728], [6.148, 4.163, 9.336], [7.508, 0.515, 11.19], [3.558, 1.579, 7.552], [3.666, 2.724, 5.094], [1.939, 10.204, 11.746], [4.766, 8.561, 9.094], [3.592, 9.329, 9.845], [4.324, 0.111, 5.478], [2.386, 6.914, 5.699], [5.187, 4.408, 6.151], [7.48, 7.823, 7.585], [4.574, 5.909, 17.566], [4.714, 9.126, 6.023], [2.556, 3.998, 7.007], [2.893, 0.75, 16.2], [7.079, 5.349, 15.624], [6.034, 0.197, 10.696], [0.6, 7.726, 11.41], [6.7, 4.818, 6.528], [1.29, 4.928, 7.418], [3.275, 6.101, 16.66], [8.475, 7.183, 10.046], [6.587, 5.686, 24.67], [1.336, 8.44, 22.909], [10.098, 3.287, 19.529], [1.328, 5.713, 22.718], [0.966, 9.085, 13.793], [2.538, 3.508, 17.102], [10.116, 9.81, 21.066], [4.84, 8.442, 22.897], [4.839, 0.467, 22.712], [6.587, 0.436, 24.665], [1.252, 4.549, 19.238], [3.084, 5.688, 24.663], [10.089, 9.56, 23.206], [8.335, 1.723, 24.302], [3.162, 4.547, 21.012], [8.335, 6.972, 24.299], [1.292, 0.681, 20.631], [1.219, 2.044, 18.862], [0.412, 5.752, 16.191], [4.836, 1.725, 24.296], [4.835, 3.191, 22.907], [4.767, 0.812, 20.565], [6.511, 7.129, 20.792], [10.086, 8.125, 24.734], [10.095, 7.045, 20.788], [8.266, 0.803, 20.661], [6.584, 8.128, 24.721], [4.909, 5.867, 20.612], [4.836, 6.977, 24.291], [8.19, 4.465, 16.419], [6.584, 2.878, 24.73], [6.501, 1.791, 20.563], [1.332, 3.188, 22.906], [10.084, 5.683, 24.67], [8.342, 8.437, 22.909], [6.642, 8.593, 19.352], [10.082, 4.307, 23.199], [10.083, 2.876, 24.727], [4.447, 4.749, 18.772], [9.973, 4.53, 21.126], [8.304, 5.912, 20.605], [3.083, 4.308, 23.199], [8.6, 1.986, 18.918], [3.09, 8.127, 24.72], [10.154, 8.517, 19.372], [10.09, 0.435, 24.678], [2.964, 3.278, 19.247], [10.106, 1.87, 20.968], [3.084, 2.877, 24.726], [3.089, 9.56, 23.195], [8.342, 0.462, 22.721], [4.838, 5.712, 22.714], [8.418, 9.87, 19.166], [1.335, 1.724, 24.298], [3.091, 0.436, 24.663], [3.025, 9.85, 21.019], [3.25, 7.084, 20.671], [6.676, 9.805, 21.048], [1.387, 1.844, 16.712], [6.586, 4.309, 23.201], [8.333, 3.184, 22.906], [1.333, 6.974, 24.298], [8.867, 4.846, 18.873], [6.608, 4.619, 20.916], [8.334, 5.712, 22.717], [1.421, 5.992, 20.606], [0.874, 3.014, 15.139], [2.975, 1.905, 20.812], [1.332, 0.465, 22.717], [1.281, 9.854, 19.078], [6.593, 9.56, 23.196], [2.982, 8.633, 19.288], [8.223, 0.392, 17.325], [7.262, 6.387, 12.298], [0.029, 5.968, 10.506], [6.568, 1.397, 16.984], [7.746, 6.859, 15.885], [9.984, 1.249, 16.729], [9.825, 9.967, 11.764], [3.366, 8.956, 17.374], [6.925, 4.872, 14.134], [1.26, 2.295, 12.815], [4.637, 0.043, 17.051], [6.57, 3.281, 18.497], [6.995, 8.866, 15.272], [1.372, 7.334, 19.038], [8.589, 2.496, 14.952], [4.178, 8.898, 13.247], [5.164, 9.758, 15.286], [8.283, 7.277, 18.998], [9.941, 8.157, 17.316], [5.761, 5.321, 16.617], [2.754, 4.049, 13.553], [2.032, 4.755, 15.545], [2.345, 6.457, 13.927], [4.877, 9.789, 19.198], [9.251, 6.231, 17.247], [1.509, 8.148, 15.932], [1.082, 9.665, 9.476], [6.737, 8.245, 13.51], [6.698, 9.229, 17.386], [4.357, 1.825, 18.699]]}, "run_times": ["melt and quench of 2 cells with the learned potential PET-MAD, 64 runs (174 atoms): 2,868 to 5,263 s each on 4 vCPUs (AMD EPYC, Intel Xeon).", "r²SCAN relaxation, 127 runs (174 atoms): 126 to 1,047 s each on 16 vCPUs (AMD EPYC, Intel Xeon).", "HSE06 single point, 4 runs (174 atoms): 421 to 773 s each on 16 vCPUs (AMD EPYC)."]}